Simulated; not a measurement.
{"formula": "Cr3SiB4", "space_group": "Pmmm", "property": "plasma frequency and Fermi velocity", "method": {"name": "r²SCAN", "program": "The DFT code and BoltzTraP2 26.3.1", "known_error": "In our tests on 28 metals, its plasma frequencies missed the measured ones by 13% in the median and were mostly too high, most of all in the magnets Fe and FeSn, at 1.7 and 2.6 times the measured."}, "notes": ["BoltzTraP2 interpolated the bands from 1728 irreducible k-points. The sums over the Fermi surface are at 300 K, without spin–orbit coupling. The plasma frequency is Drude's, unscreened. All electrons are taken to have one mean free path λ, which isn't calculated. Correlations that make electrons heavier are left out.", "These are the figures of the magnetic order that is given, and can change much with that order.", "The remaining notes are on the crystal's structure and ground state.", "r²SCAN puts the magnetic metals Cr, Fe and Co too low in energy beside many of their compounds, so one that has been made can seem unstable, most of all where that element is among its competing phases.", "r²SCAN can give a metal moments that are too large, or that the real one lacks, and can choose the wrong order."], "structure": {"cell": {"a": 2.947, "b": 2.927, "c": 7.747}, "sites": [["Cr", "1a", 0, 0, 0], ["Cr", "2r", 0, 0.5, 0.3144], ["Si", "1d", 0.5, 0, 0.5], ["B", "2s", 0.5, 0, 0.2287], ["B", "2t", 0.5, 0.5, 0.1111]], "relaxed_in": "r²SCAN", "starting_structure": "a calculated one from the Open Quantum Materials Database"}, "values": {"plasma_frequency_eV": 2.53, "rms_fermi_velocity_1e5_m_per_s": 2.59, "resistivity_times_mean_free_path_1e-16_ohm_m2": 21.1, "lowest_plasma_frequency_eV": 1.9, "highest_plasma_frequency_eV": 3.15, "resistivity_times_mean_free_path_along_best_axis_1e-16_ohm_m2": 14.1, "resistivity_times_mean_free_path_along_worst_axis_1e-16_ohm_m2": 34.9}, "ground_state": {"method": "r²SCAN", "program": "dft", "energy_above_hull_meV_per_atom": 36, "magnetic_order": "antiferromagnetic"}, "notes_on_the_results": {"notes": ["The plasma frequency is 3.15 eV along a, 2.40 along c and 1.90 along b, with a root mean square of 2.53. On their own k-mesh, these sums have 0.30 states per eV and atom at the Fermi level.", "The resistivity times λ is 14.1 × 10⁻¹⁶ Ω m² along a, 23.5 along c and 34.9 along b, with a harmonic mean of 21.1."]}, "run_times": {"this_property": ["r²SCAN single point with band energies, 9 runs (16 atoms, 650 k-points, spin-polarised): from 19 s (bands at 256 k-points) to 40 s (bands at 685 k-points) on 16 vCPUs (AMD EPYC), summing to 4.0 min.", "BoltzTraP2, band interpolation and Boltzmann transport, 4 runs (16 atoms): from 6 s (16 bands, 108 irreducible k-points) to 29 s (18 bands, 1,728 irreducible k-points) on 4 vCPUs (AMD EPYC), summing to 50 s.", "Together these used 68 vCPU-minutes."]}}